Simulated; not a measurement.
{"formula": "Rh2Pt8Zn", "space_group": "C2/m", "property": "magnetocrystalline anisotropy and orbital moments", "method": {"name": "r²SCAN with spin–orbit coupling, in the projected form, by second variation, summed by tetrahedra, without the spins' canting", "program": "dft", "known_error": "On 20 ferromagnetic metals in our tests, given their measured structures and orders, it had the measured easy direction for 16 and the anisotropy constant within a factor of two for 10, but another order can reverse its sign. r²SCAN has no unique form for spins that can tilt. On 60 random magnets with small cells, in the DFT code but with smearing, older PAW data and coarser k-meshes, the spin–orbit part in its multicollinear form, which we trust less, differed from the projected form's by a median of 21%, and had the other sign for 6."}, "notes": ["With so heavy an element, second variation can be a third off a self-consistent result.", "The anisotropy is for 0 K, and includes the dipolar energy. We haven't tested the orbital moments against measurements.", "An element's sites are numbered as they come in the structure.", "The remaining notes are on the crystal's structure and ground state.", "The magnetic orders were compared without spin–orbit coupling, which is strong on Rh, and can change which is lowest."], "caution": "The crystal's structure or ground state is in some doubt; see the notes after the results.", "values": {"anisotropy_constant_MJ_per_m3": 0.35, "anisotropy_energy_meV_per_magnetic_atom": 0.18, "easy_axis": "b", "hard_axis": "[1 0 −0.29]", "direction_is_clear_of_the_k_point_error": true, "spin_magnetisation_T": 0.11, "orbital_moments_μB": {"spins along b": {"Rh": 0.007, "Pt1": 0.034, "Pt2": 0.024, "Pt3": 0.02, "Pt4": 0.006}, "spins along [0.17 0 1]": {"Rh": 0.006, "Pt1": 0.027, "Pt2": 0.022, "Pt3": 0.026, "Pt4": 0.011}}}, "structure": {"cell": {"a": 14.065, "b": 3.898, "c": 6.18, "beta": 105.4}, "sites": [["Rh", "4i", 0.2762, 0, 0.3676], ["Pt", "4i", 0.0926, 0, 0.4466], ["Pt", "4i", 0.1809, 0, 0.9148], ["Pt", "4i", 0.3637, 0, 0.8166], ["Pt", "4i", 0.4544, 0, 0.2714], ["Zn", "2a", 0, 0, 0]], "relaxed_in": "r²SCAN", "starting_structure": "a calculated one from the Alexandria database"}, "ground_state": {"method": "r²SCAN", "program": "dft", "energy_above_hull_meV_per_atom": 18, "magnetic_order": "ferromagnetic", "kind_of_order_is_decided_in_this_method": false}, "notes_on_the_results": {"notes": ["Spin–orbit coupling is added to the collinear state by second variation. In r²SCAN the spin moments within atomic spheres are Rh 0.42, Pt1 0.15, Pt2 0.09, Pt3 0.12, Pt4 0.06 μB.", "The easiest direction is b. Spins along [0.17 0 1] cost 0.179 meV per magnetic atom more, and along [1 0 −0.29], the hardest, 0.511. The barrier between the first two is K = 0.351 MJ/m³, to within about 0.109 from the k-points and how they are summed.", "In meV per magnetic atom, the energy along [0.17 0 1] less that along b is made of +0.241 from spin–orbit coupling in second variation with smearing, −0.063 from removing the smearing and +0.000 from the dipolar fields between the atoms (without a sample's shape). Half the change in each element's spin–orbit energy is Rh +0.024, Pt +0.095, Zn +0.001. That splits what two elements cause together equally between them, and would add up to the first part if second order were exact. Here the shares add up to +0.121, which is far from it, so they are at best a rough guide to which element causes the anisotropy.", "Orbital moments are means over a site's atoms, projected on orthogonalised (Löwdin) atomic orbitals, in second variation, and positive where parallel to the atom's spin.", "The anisotropy field 2|K|/M would be 7.7 T and the hardness 5.77, but no field, magnetic hardness or energy product is given as a value where μ₀M is under 0.2 T.", "The dipolar part is summed over the spin density of the run without spin–orbit coupling. It leaves out each atom's field on itself, taking an atom to be all the points that lie nearest to it.", "In its projected form, r²SCAN sees the spin density only along the direction that is being tested, so a tilt of the spins away from that direction has no exchange field. Symmetry lets the spins cant when they lie along some of these directions. The projected form leaves out the energy of that canting, which can exceed the whole anisotropy, and reverse its sign.", "By the DFT code's own check, second variation's spin–orbit part may be off even in sign, through terms of higher order in the coupling or too coarse a k-mesh.", "The finest k-mesh has 7,290 points. The directions' energies are summed on it by tetrahedra, which have no smearing but converge more slowly with the k-mesh. The density, the spin and orbital moments and the elements' shares have a Gaussian smearing of 0.1 eV. The PAW data and the cutoff, of 627 eV, are the defaults of the DFT code.", "The remaining notes are on the crystal's structure and ground state.", "The magnetic order is undecided, since the lowest states are too close to rank with confidence. DFT often gives a metal weak moments that the real one lacks, so this one's may not be real.", "Spin–orbit coupling takes the ground state's largest spin moment from 0.45 to 0.26 μB."]}, "run_times": {"this_property": ["r²SCAN single point (11 atoms, 270 k-points, spin-polarised): 63 s on 8 vCPUs (Intel Xeon).", "NumPy and SciPy, dipolar sum over the spin density: 10 s on 8 vCPUs (Intel Xeon).", "r²SCAN single point with force-theorem magnetic anisotropy, continued from the converged state, 2 runs (11 atoms, 270 k-points, spin-polarised): 30 min (2,160-point k-mesh for the non-self-consistent bands) and 41 min (7,290-point k-mesh for the non-self-consistent bands) on 8 vCPUs (Intel Xeon).", "Together these used 9.6 vCPU-hours."]}}